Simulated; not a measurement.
{"formula": "Hf2S", "space_group": "P-3m1", "property": "electric field gradients and quadrupole couplings", "method": {"name": "r²SCAN", "program": "dft", "known_error": "In our tests on 74 crystals, 83 quadrupole couplings of various elements lay typically 10% from the measured ones, and within 25% four times in five, though small ones can be far off."}, "notes": ["The gradients are for atoms at rest. Vzz is the tensor's principal value of largest size. A coupling is the size of eQVzz/h, for the isotope's tabulated quadrupole moment Q (Stone, IAEA, INDC(NDS)-0833, 2021).", "Spin–orbit coupling is left out, which can move the gradients at and beside Hf. In our tests it moved some heavy elements' by next to nothing, and Bi's in Bi₂Se₃ by over half."], "caution": "Some of these results are doubtful; see the notes after them.", "values": {"sites": {"Hf": {"Vzz_1e21_V_per_m2": -1.04, "asymmetry": 0.0, "isotope": "177Hf", "quadrupole_coupling_size_MHz": 84.5, "highest_NQR_line_MHz": 18.1}, "S": {"Vzz_1e21_V_per_m2": 0.54, "asymmetry": 0.0, "Vzz_axis": "along c", "isotope": "33S", "quadrupole_coupling_size_MHz": 0.913, "highest_NQR_line_MHz": 0.456}}}, "structure": {"cell": {"a": 3.429, "c": 5.688}, "sites": [["Hf", "2d", "1/3", "2/3", 0.294], ["S", "1a", 0, 0, 0]], "relaxed_in": "r²SCAN", "starting_structure": "a calculated one from the Alexandria database"}, "ground_state": {"method": "r²SCAN", "program": "dft", "energy_above_hull_meV_per_atom": 30, "magnetic_order": "none"}, "notes_on_the_results": {"notes": ["By Löwdin's projections, S's p orbital along the axis of Vzz holds 1.52 electrons, and the two across it 1.54 each on average. These counts move charge from anions to cations, so they compare only between sites with like neighbours, and to about 0.03 electron. In our tests an imbalance of under 0.2 electron followed the gradient poorly.", "At Hf, a coarser mesh of k-points may change the gradient by up to a quarter, or by 0.04 × 10²¹ V/m² where it is small.", "The remaining notes are on the crystal's structure and ground state.", "The crystal lies 30 meV per atom above another structure of this formula, one from the Materials Project in space group P6_3/mmc."]}, "run_times": {"this_property": ["r²SCAN single point with electric field gradients (3 atoms, 21,660 k-points): 20 s on 16 vCPUs (AMD EPYC).", "r²SCAN single point with electric field gradients (3 atoms, 8,640 k-points): 24 s on 4 vCPUs (AMD EPYC).", "r²SCAN single point (3 atoms, 4,356 k-points): 23 s on 4 vCPUs (AMD EPYC).", "Together these used 8.5 vCPU-minutes."]}}